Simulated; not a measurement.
{"title": "H• breaking the Ge–Si back bond of (*Ge)(*Si)GeH₂, from the Ge side, on Si₀.₅Ge₀.₅(100)-(2×1), with one H on each dimer atom (after 1 H₂), at site 5", "sort": "a radical's attack on a back bond", "process": "chemical etching, by neutral molecules or atoms in a vacuum, with no ions, light or solvent", "equation": "(*Ge)(*Si)GeH₂ + H(g) → (*Ge)GeH₃ + *Si•", "notation": "A star marks an atom that is bound to the rest of the solid, a dot a dangling bond, and (g) one molecule or atom in the gas.", "surface": "Si₀.₅Ge₀.₅(100)-(2×1), with one H on each dimer atom. The surface had already been through (*Ge)(*Si)(*SiH)GeH + H₂(g) → (*Ge)(*Si)GeH₂ + *SiH₂. Each earlier step gave the lowest such product that a search found, whatever its barrier.", "molecules": ["H, hydrogen atom"], "series": [{"series": "A radical breaks one of a surface atom's bonds (the etchant: H; the surface: Si₀.₅Ge₀.₅(100)-(2×1), with one H on each dimer atom; the site: 5; the atom's end groups: H₂; the atom's bonds to the solid: 2; the atom that the radical attacks: the reacting one; the earlier steps: 1 × H₂; the kind of bond: one to the solid)", "what_changes": "the bond", "here": "to *Si (a back bond)"}, {"series": "A radical breaks one of a surface atom's bonds (the etchant: H; the atom's end groups: H₂; the atom's bonds to the solid: 2; the atom that the radical attacks: the reacting one; the earlier steps: 1 × H₂; the kind of bond: one to the solid)", "what_changes": "the surface and its site, and where an atom has unlike bonds the one that breaks", "here": "Si₀.₅Ge₀.₅(100)-(2×1), with one H on each dimer atom; site 5; (*Ge)(*Si)GeH₂; bond to *Si (a back bond)"}, {"series": "A radical breaks one of a surface atom's bonds (the etchant: H; the surface: Si₀.₅Ge₀.₅(100)-(2×1), with one H on each dimer atom; the site: 5; the atom's end groups at first: H; the atom that the radical attacks: the reacting one; the kind of bond: one to the solid; the earlier steps' gas: H₂)", "what_changes": "the number of earlier steps on that atom, and where an atom has unlike bonds the one that breaks", "here": "1, (*Ge)(*Si)GeH₂, bond to *Si (a back bond)"}], "method": {"slab": "The slab was cut from the bulk crystal, with 7 atomic layers and an H-capped back. The lowest 2 layers and their H are held. For this record DFT relaxed all but the 32 held atoms of the slab's 82 (Ge₂₈Si₂₈H₂₆), in a periodic cell of 11.07 by 11.07 Å at 90° (1.22 nm²) that is 25 Å high. The cell's sides and the held atoms' places were set beforehand, with our DFT code, another plane-wave PAW code.", "dft": "Plane-wave PAW DFT in VASP 6.6.1, with a cutoff of 500 eV, a 2×2 mesh of k-points shifted from Γ by 0.5 and 0.5 of a step, Gaussian smearing of 0.01 eV and a dipole correction. Each gas is one molecule in a box, at the same cutoff. The PAW datasets are VASP's Ge_GW, Ge_d, H_GW and Si, whose projectors are applied in real space on slabs. Of an element's two, the one with the d shell as valence is for its atoms in the bonds that the search named, those that leave, those bound to N, O or F before the step, and a gas's. Structures were converged on r²SCAN+rVV10's own forces, to 0.03 eV/Å unless a doubt says otherwise, by our optimiser, in which a learned potential only chooses the next point. Each energy is then a single point from a fresh start, with its total moment held at a whole number. Where a closed shell on a slab had orbitals that polarise easily, or a narrow gap, a start with opposed moments was tried too, and a triplet if that won, if the gap was narrow or, in r²SCAN+rVV10, if one atom had filled and empty levels close together. A molecule with a small gap was tried at other total moments. Other methods began from r²SCAN+rVV10's moments, and on a slab kept an open shell's total. The lowest state is given, and that search can miss a lower one. The values in HSE06-D3(BJ), rev-vdW-DF2 and RPBE are such single points on r²SCAN+rVV10's structures, and not those methods' own minima or saddles. RPBE has no dispersion term, so can put a state that dispersion binds, as it does a large adsorbed molecule, far too high. Short launches in RPBE start each run, seed its spins, and print the charges of r²SCAN+rVV10's orbitals, which they then hold still. Their energies and forces, of which VASP can warn, aren't used. HSE06's exact exchange is on VASP's coarser grid (PRECFOCK = Fast), which by an estimate puts about 1% of such cases off by 0.02 to 0.05 eV, or over 10% of a small value.", "search": "Paths were searched with the potential PET-MAD (PET-MAD-S 1.6, learned from r²SCAN without spin), with D3(BJ) added. From 1 choice of reacting atoms it relaxed 80 poses with the bonds half made, tried to climb from 6 of them to saddles, and drove the bonds from 26 other starts, and found 3 paths, repeats included. The lowest paths, if any, were then tried in DFT. A lower path, or another reaction altogether, may exist. Any barrier between the gas and the path's start wasn't searched for in DFT. Beside those counts, a second search from 24 new starts, with another learned potential, offered DFT no further path. Paths that begin after some other reaction were refused. That was so for 1 of the first search's tries, so another reaction may come first. The lowest product was also sought by a second search, from new starts. Products with no other broken bond were also sought from every side of the bond. The searches for paths gave DFT none of this step. In a further try DFT led the etchant to the bond along 5 open lines, which PET-MAD had helped to choose. On a line, one of the etchant's atoms was held near points 0.2 Å apart while the rest relaxed roughly, and was then let go. Saddles were sought freely from the humps of any line that ended as asked. Of 5 starts, 3 gave the step's new bonds with no other change, and 2 took the etchant to another atom or bond. The path that is given came from that try.", "clusters": "A value “on a cluster” is the slab's in HSE06-D3(BJ), plus the named method's less HSE06-D3(BJ)'s on H15Ge2Si4, which is cut from each structure around the reacting atoms, with H on its 11 cut bonds. A gas is its own cluster. Those runs are PySCF's, all-electron and scalar-relativistic (X2C), with density fitting and no counterpoise correction. The functionals are in x2c-TZVPPall with added diffuse functions, and the VV10 and rVV10 terms are evaluated on densities that were converged without them. CCSD(T) is on restricted Hartree–Fock orbitals in x2c-TZVPPall, with a frozen core, and without the empty natural orbitals that MP2 and HSE06 hardly fill. MP2 adds those orbitals and the step to x2c-QZVPPall with diffuse functions, without extrapolating. Whatever the cluster leaves out, such as most of a molecule's binding by dispersion, stays the hybrid's. As a test of the cut, the change from r²SCAN+rVV10 to HSE06-D3(BJ) in the reaction energy differs by 0.04 eV between cluster and slab, or 5% of that value. In six steps of deposition, ωB97M-V's values on a cluster lay a mean 0.07 eV (6%) from its values on the whole slab in our DFT code, mostly binding more, and 0.19 eV (25%) for one adsorption.", "zero_point_terms": "They are harmonic, from the vibrations of 10 atoms at and around the reacting bonds, with all the others held. DFT's are from central differences of 0.03 Å, which soften the turning of an X–H, so that a free H₂'s or HF's reads up to about 200i cm⁻¹. "}, "known_errors": ["For five abstractions of H from silanes and germane by H or Br atoms in the gas, whose measured activation energies are 0.03 to 0.22 eV, r²SCAN+rVV10 and HSE06-D3(BJ) gave no barrier, and CCSD(T) on r²SCAN+rVV10's paths was 67% too low, so all missed our mark. The highest step of one atom's removal didn't predict the measured activation energies of eight whole etches of Si and SiO₂, and missed our mark. Three of those, all by halogens or their atoms, had a stage for which no path to a stable product was found, and the other five were off by 0.8 eV on average (about 80%). These checks, and any counts of repeated searches, are from calculations in our DFT code, another code. The quickest 26 of 28 steps that were searched afresh in both codes had the same sort of outcome, though in one a search found only a part of the path. Their r²SCAN+rVV10 barriers and other energies differed by a mean 0.018 eV (under 2%), and by at most 0.05 eV but for two reaction energies (0.13 and 0.28 eV), whose searches probably found different products. The other 2 weren't compared.", "In a random 44 steps with a whole barrier, a harder search from another seed moved that by a mean 0.04 eV (3%), and lowered no highest saddle by over 0.05 eV, but in two it found only a barrier 0.3 or 0.5 eV (5 or 48%) higher. Of eight with a partial or stray path, it lowered one by 1.05 eV (75% of those barriers' mean). Of 11 with no barrier, it gave a saddle in one. ", "Energies are electronic ones, extrapolated to no smearing, with no zero-point, thermal or entropy terms and no spin–orbit coupling. They hold for this slab and coverage, and the slab's size wasn't varied for this case.", "A surface that earlier steps prepared may not be in its lowest form. "], "doubts": ["Semilocal DFT spreads an unpaired electron too widely, which usually lowers a radical's barriers, and can remove them.", "The alloy is one random arrangement, with each layer half Ge and every dimer Si–Ge, whereas Ge gathers at a real face."], "reacting_bonds": {"mechanism_searched": "The radical binds to the reacting Ge atom, and the bond parts. An attack on the bond's other atom is another step.", "site_and_mechanism": "directly", "bonds_to_form": ["Ge54–H83"], "bonds_to_break": ["Ge54–Si43"]}, "outcome": "No barrier was found along this path. DFT followed it to the reacted state. It starts 0.07 eV below the reactants apart, with the gas's nearest atom 2.6 Å from one of the surface's. The etchant was led in along one line, and was let go 2.0 Å from the atom at which it was aimed. From any point to a later one the energy rose by no more than 0.01 eV. A free etchant may well be drawn to another atom first.", "values": [{"quantity": "barrier from the path's start to its end", "definition": "No saddle was found, in r²SCAN+rVV10. The other methods didn't test that.", "eV": {"r²SCAN+rVV10": 0.0}}, {"quantity": "reaction energy", "definition": "The energy of the path's end less that of the reactants apart. It's negative where the step releases energy. The product is the minimum in which this path ends, and may not be the lowest.", "eV": {"r²SCAN+rVV10": -0.94, "CCSD(T) on a cluster": -0.9, "HSE06-D3(BJ)": -0.9, "rev-vdW-DF2": -1.06, "RPBE": -0.89, "ωB97M-V on a cluster": -0.92}, "agreement": "The slab's 3 methods with dispersion agree on the sign, and span 0.16 eV, or 17% of r²SCAN+rVV10's value. RPBE, without dispersion, has the same sign as r²SCAN+rVV10.", "zero_point_term_to_add_eV": {"r²SCAN+rVV10": 0.19}}], "notes": ["A separate search over sites and conformers found no product of this equation alone that lies more than 0.05 eV below this path's."], "states": {"about": "All of these are r²SCAN+rVV10's, unless a key names another method. An atom's number is its place in the cell, and a bonded neighbour is any atom within about 1.3 times the sum of the covalent radii, which at a saddle can be a mere contact. Energies count from the surface before the step, with any arriving gas far away. Stiff vibrations are the harmonic ones above 1300 cm⁻¹, of the atoms around the reacting bonds alone. An atom's moment is that within its Voronoi cell. A slab's gap and edges are those of the whole thin slab at its k-points, surface states and underside included, so they aren't the material's own. Those points omit Γ, so they can overstate even the slab's gap, and serve only to compare states. The dipole is the whole cell's, and is positive where its positive end is on top. Bader's charges are left out where their basins were doubtful, and on a slab with covalent bonds between like atoms, where their signs can mislead. Hirshfeld's are on another scale, and are usually several times smaller. ", "in_order": [{"state": "the surface before the step", "is": "a minimum", "lengths_Å": {"Ge54–Si43": 2.39}, "stiff_vibrations_per_cm": [2063, 2106, 2157], "bonded_neighbours_Å": {"Si43": "Si51 2.35, Si35 2.37, Si34 2.38, Ge54 2.39", "Ge54": "H81 1.53, H78 1.54, Si43 2.39, Ge46 2.43"}, "hirshfeld_charges_e": {"Si43": 0.0, "Ge54": 0.1}, "gap_eV": {"r²SCAN+rVV10": 1.76, "HSE06-D3(BJ)": 2.15}, "band_edges_from_the_vacuum_eV": {"r²SCAN+rVV10": {"highest_filled": -5.07, "lowest_empty": -3.31}, "HSE06-D3(BJ)": {"highest_filled": -5.28, "lowest_empty": -3.13}}, "dipole_e_Å": 0.01}, {"state": "the arriving gas", "is": "an atom of H", "bonded_neighbours_Å": {"H83": "none"}, "hirshfeld_charges_e": {"H83": 0.0}, "moments_muB": {"molecule": 1.0, "H83": 1.0}}, {"state": "the path's start", "is": "no minimum, but the outer end of the line along which the etchant was led", "energy_eV": -0.07, "lengths_Å": {"Ge54–H83": 3.25, "Ge54–Si43": 2.39}}, {"state": "the path's end", "is": "a minimum", "energy_eV": -0.94, "lengths_Å": {"Ge54–H83": 1.54, "Ge54–Si43": 3.42}, "stiff_vibrations_per_cm": [2063, 2095, 2137, 2160], "bonded_neighbours_Å": {"Si43": "Si35 2.33, Si51 2.33, Si34 2.36", "Ge54": "H81 1.53, H78 1.53, H83 1.54, Ge46 2.44", "H83": "Ge54 1.54"}, "hirshfeld_charges_e": {"Si43": 0.02, "Ge54": 0.16, "H83": -0.06}, "moments_muB": {"cell": 1.0, "Si43": 0.58}, "gap_eV": {"r²SCAN+rVV10": 0.82, "HSE06-D3(BJ)": 1.13}, "dipole_e_Å": -0.01}]}, "structures": {"about": "Positions in Å of the reacting groups and the atoms that hold them, with the vacuum along +z. The minima and saddles are r²SCAN+rVV10's. The slab is periodic in its plane, so two bonded atoms may be printed a cell apart.", "the path's start": "Si34 5.57 8.32 12.62; Si35 2.72 11.01 12.43; Si43 4.12 9.74 13.85; Ge46 1.31 6.94 13.94; Si51 4.99 11.52 15.12; Ge54 2.90 8.24 15.25; H78 3.92 7.24 15.83; H81 2.24 8.94 16.44; H83 2.67 6.40 17.92", "the path's end": "Si34 5.55 8.30 12.62; Si35 2.72 11.04 12.40; Si43 4.14 9.80 13.76; Ge46 1.33 6.91 13.99; Si51 4.95 11.50 15.13; Ge54 2.78 7.48 15.87; H78 4.27 7.44 15.50; H81 2.49 8.78 16.60; H83 2.54 6.31 16.84"}, "run_times": ["search for the lowest product with the learned potential PET-MAD and D3(BJ), 2 runs (82 to 83 atoms): 190 to 235 s each on 16 vCPUs (AMD EPYC).", "relaxations with the learned potential PET-MAD and D3(BJ) (82 atoms): 143 s on 8 vCPUs (AMD EPYC).", "search for the step's paths with the learned potential PET-MAD and D3(BJ), 2 runs (83 atoms): 402 to 3,874 s each on 16 vCPUs (AMD EPYC).", "starts for a second search with the learned potential PET-MAD and D3(BJ), 2 runs (83 atoms): 169 to 191 s each on 8 vCPUs (AMD EPYC).", "searches for saddles and their ends with a learned potential, and not DFT, 2 runs (83 atoms): 18 to 141 s each on one shared H100.", "single points of a molecule or a capped cluster in HSE06-D3(BJ), ωB97M-V, r²SCAN+rVV10, in a triple-zeta basis, in PySCF, 5 runs (1 to 21 atoms): 7 to 436 s each on 8 vCPUs (AMD EPYC, Intel Xeon).", "CCSD(T) of a molecule or a capped cluster in a triple-zeta basis, with MP2 in a quadruple-zeta one, in PySCF, 2 runs (1 to 17 atoms): 4 to 177 s each on 8 vCPUs (AMD EPYC).", "CCSD(T) of a molecule or a capped cluster in a triple-zeta basis, with MP2 in a quadruple-zeta one, in PySCF, 2 runs (18 to 20 atoms): 550 to 1,369 s each on 16 vCPUs (AMD EPYC, Intel Xeon).", "search for open lines to the bond with the learned potential PET-MAD and D3(BJ) (83 atoms): 312 s on 16 vCPUs (AMD EPYC).", "first guesses at the step's saddles with the learned potential PET-MAD and D3(BJ) (83 atoms): 164 s on 16 vCPUs (AMD EPYC).", "relaxations with a learned potential, and not DFT (83 atoms): 18 s on one shared H100.", "checks of the proposed structures with the learned potential PET-MAD and D3(BJ) (83 atoms): 27 s on 8 vCPUs (Intel Xeon).", "search for an intact product with the learned potential PET-MAD and D3(BJ) (83 atoms): 300 s on 16 vCPUs (Intel Xeon).", "CCSD(T) of a molecule or a capped cluster in a triple-zeta basis, with MP2 in a quadruple-zeta one, in PySCF, in which at least one calculation stopped for want of memory (21 atoms): 172 s on 16 vCPUs (AMD EPYC).", "CCSD(T) of a molecule or a capped cluster in a triple-zeta basis, with MP2 in a quadruple-zeta one, in PySCF (21 atoms): 2,346 s on 32 vCPUs (AMD EPYC)."]}